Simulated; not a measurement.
{"material": "Ta₃B₄ on InAlAs₂(110)", "family": "metallic compounds on III–V and II–VI semiconductors", "design": {"semiconductor": "InAlAs2", "face": "(110)", "contact": "Ta3B4"}, "name": "Ta₃B₄ on InAlAs₂(110)", "semiconductor": "InAlAs2", "semiconductor_face": "(110)", "contact": "Ta3B4", "contact_structure": "relaxed from COD 1511517", "contact_space_group": "Immm", "spin": "none, so any magnetic order is left out", "terminating_element": null, "segregated_element": null, "method": "Periodic cells of alternating semiconductor and contact, each with two interfaces and its own orientation of the contact, which takes the strain. The learned potential PET-MAD chose each cell's endings and arrangement. Our DFT code then relaxed all but the semiconductor's middle in r²SCAN (PAW, 480 eV). A barrier joins r²SCAN's Fermi level to the bulk's HSE06 band edges through the electrostatic potential in that middle, with spin–orbit coupling in the valence edge. It and the interface energy are means of the cell's two interfaces. The interface energy is against the bulk semiconductor and the strained contact, whose strain energy is the learned potential's, at the chemical potentials given, which are in the middle of any range that is left free, and against the pure element for any added atoms. That with no reservoir has each cell at the potentials that favour it least, of those that the two crystals allow with the difference between the two mixed elements held as given. A relaxation has settled once its forces are under 0.12 eV/Å and the next step promises under 0.03 eV, or once they are under 0.35 eV/Å and two steps have gained under 0.03 eV.", "check_against_measurements": {"summary": "This method failed its comparison with measurements on such contacts. Against 47 published barriers of cleanly laid contacts on III–V crystals, nearly all pure metals and two on an antimony-covered face, it was 0.30 eV off (root mean square), and 0.19 eV too low on average. The difference between two contacts on one crystal was 0.22 eV off, which is worse than the 0.17 eV of predicting none, though the difference between two semiconductors under one metal did beat that. These compounds, the ordered alloys and interface energies are unchecked. So these values are this method's, and aren't known to be a real contact's.", "properties": {}}, "notes": ["with one cell, the barrier is that of the arrangement found, and another search could give a different one", "arsenic's chemical potential is against its layers as r²SCAN relaxed them, which lie much further apart than in grey arsenic", "every interface is clean and at 0 K; the search lets the outer 3 to 4 Å of each crystal mix, which for a reactive metal can take up most or all of the contact, as that may be only 11 Å thick", "the search is short and can miss the lowest arrangement, and the barriers have no image lowering or band bending", "the k-mesh is shifted to leave out the zone's centre, so states at a band's very edge aren't sampled; a negative barrier means that the Fermi level lies in the band, and its size is rough", "VASP supplied the band edges' small steps from the k-mesh to the true extrema, and the spin–orbit shift", "the two mixed elements' chemical potentials differ as the energies of formation of InAs and AlAs do, or as nearly as the contact allows", "InAlAs₂ is an ordered crystal, which stands for the alloy with equal parts"], "electron_barrier_eV": 0.27, "hole_barrier_eV": 1.09, "hse06_band_gap_eV": 1.36, "interface_energy_J_per_m2": 2.07, "interface_energy_with_no_reservoir_J_per_m2": 2.84, "values_are": "means over the cells", "cells_without_a_result": 0, "barrier_standard_error_eV": 0.14, "barrier_standard_error_is": "from the 0.14 eV by which such a contact's cells usually scatter", "chemical_potentials_against_the_elements_eV": {"In": -0.37, "Al": -0.85, "As": -0.37, "Ta": -0.96, "B": -0.72}, "cells": [{"contact_face": "(001)", "contact_strains_percent": [3.4, 2.3], "area_angstrom2": 98.1, "formula": "Al26As52B72In24Ta63", "electron_barrier_eV": 0.27, "hole_barrier_eV": 1.09, "interface_energy_J_per_m2": 2.07, "rough_electron_barriers_at_the_semiconductors_upper_and_lower_faces_from_the_field_in_its_middle_eV": [0.16, 0.38], "k_mesh": [4, 4, 1], "largest_force_eV_per_angstrom": 0.11, "relaxation_settled": true, "thickest_mixed_layer_angstrom": 0.0, "contact_atoms": 135, "contact_atoms_over_3.6_angstrom_from_the_semiconductors": 92, "structure_from_the_learned_potential": {"lattice_angstrom": [[8.311, 5.901, 0.0], [-8.311, 5.901, 0.0], [-4.64, 2.523, 41.259]], "species": ["Ta", "Ta", "Ta", "Ta", "Ta", "Ta", "Ta", "Ta", "Ta", "B", "B", "B", "B", "B", "B", "B", "B", "B", "B", "B", "B", "B", "B", "B", "B", "B", "B", "Ta", "Ta", "Ta", "Ta", "Ta", "Ta", "Ta", "Ta", "Ta", "As", "As", "As", "Al", "Al", "As", "As", "In", "In", "As", "In", "As", "In", "Al", "Al", "Al", "Al", "As", "As", "As", "As", "As", "As", "As", "As", "In", "In", "In", "In", "Al", "As", "Al", "As", "Al", "As", "Al", "As", "As", "As", "As", "As", "In", "In", "In", "In", "Al", "As", "Al", "As", "Al", "As", "Al", "As", "As", "As", "As", "As", "In", "In", "In", "In", "Al", "As", "Al", "As", "Al", "As", "Al", "As", "As", "As", "As", "As", "In", "In", "In", "In", "Al", "Al", "As", "Al", "As", "As", "Al", "As", "In", "In", "In", "As", "In", "As", "As", "As", "Al", "Al", "Al", "As", "Al", "As", "As", "As", "As", "Ta", "Ta", "Ta", "Ta", "Ta", "Ta", "Ta", "Ta", "Ta", "B", "B", "B", "B", "B", "B", "B", "B", "B", "B", "B", "B", "B", "B", "B", "B", "B", "B", "Ta", "Ta", "Ta", "Ta", "Ta", "Ta", "Ta", "Ta", "Ta", "Ta", "Ta", "Ta", "Ta", "Ta", "Ta", "Ta", "Ta", "Ta", "B", "B", "B", "B", "B", "B", "B", "B", "B", "B", "B", "B", "B", "B", "B", "B", "B", "B", "Ta", "Ta", "Ta", "Ta", "Ta", "Ta", "Ta", "Ta", "Ta", "B", "B", "B", "B", "B", "B", "B", "B", "B", "B", "B", "B", "B", "B", "B", "B", "B", "B", "Ta", "Ta", "Ta", "Ta", "Ta", "Ta", "Ta", "Ta", "Ta"], "cartesian_positions_angstrom": [[-0.299, 10.308, -14.632], [5.246, 6.381, -14.624], [2.484, 8.354, -14.617], [-1.213, 3.109, -14.608], [-6.735, 7.02, -14.604], [-2.149, 7.701, -14.584], [3.406, 3.76, -14.582], [-3.991, 5.089, -14.58], [0.631, 5.724, -14.574], [-0.752, 0.787, -13.939], [-3.524, 2.797, -13.904], [0.167, 8.035, -13.894], [1.087, 3.433, -13.881], [-6.29, 4.734, -13.884], [2.952, 6.046, -13.878], [-2.605, 9.983, -13.876], [-1.682, 5.402, -13.855], [-4.435, 7.365, -13.844], [0.176, 2.08, -12.988], [3.874, 7.378, -12.964], [-0.762, 6.738, -12.934], [1.1, 9.324, -12.906], [6.604, 5.398, -12.898], [-2.592, 4.095, -12.872], [-5.376, 6.048, -12.854], [2.016, 4.741, -12.838], [-3.518, 8.679, -12.823], [-2.129, 1.804, -12.208], [0.563, 11.532, -12.153], [1.58, 7.08, -12.157], [2.456, 2.458, -12.138], [4.341, 5.077, -12.111], [-1.18, 9.067, -12.126], [-4.888, 3.775, -12.103], [-0.293, 4.384, -12.075], [-3.069, 6.352, -12.046], [0.131, 1.92, -10.844], [4.025, 7.368, -10.786], [-0.683, 6.691, -10.776], [-5.634, 6.11, -10.633], [2.039, 4.932, -10.585], [-3.798, 4.962, -9.69], [-0.047, 10.508, -9.667], [1.634, 8.529, -9.6], [-2.273, 8.706, -9.478], [4.192, 4.658, -9.27], [-2.076, 2.921, -9.434], [0.217, 4.331, -9.029], [2.489, 2.61, -9.131], [-0.104, 11.69, -7.373], [-4.106, 5.842, -7.282], [4.154, 5.991, -7.21], [0.03, 5.96, -7.211], [2.086, 7.324, -7.3], [-2.077, 7.266, -7.283], [6.238, 7.278, -7.295], [-6.256, 7.002, -7.122], [-4.156, 4.554, -5.194], [0.0, 10.455, -5.194], [0.0, 4.554, -5.194], [4.156, 4.554, -5.194], [2.078, 8.852, -5.194], [-2.078, 8.852, -5.194], [-2.078, 2.951, -5.194], [2.078, 2.951, -5.194], [-4.156, 5.901, -3.117], [2.078, 7.249, -3.117], [8.311, 5.901, -3.117], [-2.078, 7.249, -3.117], [0.0, 5.901, -3.117], [6.233, 7.249, -3.117], [4.156, 5.901, -3.117], [-6.233, 7.249, -3.117], [-4.156, 4.554, -1.039], [0.0, 10.455, -1.039], [0.0, 4.554, -1.039], [4.156, 4.554, -1.039], [2.078, 8.852, -1.039], [-2.078, 8.852, -1.039], [-2.078, 2.951, -1.039], [2.078, 2.951, -1.039], [-4.156, 5.901, 1.039], [2.078, 7.249, 1.039], [8.311, 5.901, 1.039], [-2.078, 7.249, 1.039], [0.0, 5.901, 1.039], [6.233, 7.249, 1.039], [4.156, 5.901, 1.039], [-6.233, 7.249, 1.039], [-4.156, 4.554, 3.117], [0.0, 10.455, 3.117], [0.0, 4.554, 3.117], [4.156, 4.554, 3.117], [2.078, 8.852, 3.117], [-2.078, 8.852, 3.117], [-2.078, 2.951, 3.117], [2.078, 2.951, 3.117], [-4.156, 5.901, 5.194], [2.078, 7.249, 5.194], [8.311, 5.901, 5.194], [-2.078, 7.249, 5.194], [0.0, 5.901, 5.194], [6.233, 7.249, 5.194], [4.156, 5.901, 5.194], [-6.233, 7.249, 5.194], [4.155, 4.524, 7.256], [0.021, 4.539, 7.261], [-4.182, 4.551, 7.278], [-0.003, 10.494, 7.328], [2.053, 8.881, 7.226], [-2.071, 2.984, 7.237], [-2.066, 8.862, 7.256], [2.072, 2.899, 7.316], [4.229, 5.962, 9.239], [0.004, 5.931, 9.284], [2.099, 7.198, 9.238], [-4.239, 5.864, 9.366], [-2.151, 7.141, 9.267], [6.289, 7.305, 9.35], [-0.037, 11.771, 9.469], [-6.262, 7.275, 9.528], [2.033, 8.726, 11.296], [-2.01, 3.106, 11.312], [2.221, 3.307, 11.332], [4.368, 4.83, 11.378], [-2.277, 8.672, 11.33], [-0.128, 10.184, 11.425], [-4.244, 4.477, 11.425], [0.047, 4.758, 11.441], [4.833, 5.773, 13.793], [-0.777, 10.086, 13.849], [0.141, 5.345, 13.88], [-2.532, 7.336, 13.833], [-4.436, 4.666, 13.897], [1.978, 7.871, 13.87], [-1.768, 2.67, 13.976], [-7.262, 6.502, 14.02], [2.907, 3.371, 14.044], [-0.302, 7.633, 15.449], [-4.88, 6.96, 15.448], [4.273, 8.207, 15.455], [2.464, 5.648, 15.464], [0.577, 2.996, 15.463], [-2.152, 4.996, 15.469], [-3.079, 9.511, 15.478], [1.557, 10.16, 15.486], [7.045, 6.328, 15.488], [0.154, 5.306, 16.193], [-4.457, 4.634, 16.193], [4.758, 5.936, 16.205], [-0.768, 9.899, 16.207], [-7.224, 6.596, 16.243], [-2.604, 7.258, 16.306], [2.908, 3.332, 16.301], [-1.72, 2.688, 16.31], [1.995, 7.912, 16.317], [1.07, 6.614, 17.215], [1.998, 2.017, 17.21], [-0.78, 3.99, 17.214], [-3.538, 5.956, 17.22], [0.149, 11.192, 17.213], [3.841, 4.637, 17.22], [2.925, 9.213, 17.225], [-1.688, 8.572, 17.225], [5.673, 7.27, 17.233], [-5.836, 5.616, 17.921], [1.521, 4.319, 17.932], [6.147, 4.967, 17.936], [-3.096, 3.666, 17.938], [-1.223, 6.276, 17.944], [-0.312, 1.694, 17.943], [-4.005, 8.243, 17.954], [3.385, 6.926, 17.956], [0.606, 8.905, 17.956], [-0.777, 3.989, 19.763], [-3.542, 5.953, 19.765], [1.995, 2.018, 19.756], [1.072, 6.61, 19.768], [-1.698, 8.578, 19.766], [3.84, 4.64, 19.763], [2.919, 9.233, 19.765], [0.152, 11.204, 19.754], [5.689, 7.265, 19.763], [-3.083, 3.658, 20.452], [-5.854, 5.626, 20.448], [-0.314, 1.692, 20.45], [-1.238, 6.281, 20.454], [-4.008, 8.247, 20.455], [1.532, 4.312, 20.451], [0.61, 8.906, 20.454], [6.151, 4.97, 20.449], [3.38, 6.935, 20.454], [-2.16, 4.968, 21.421], [-4.932, 6.936, 21.419], [0.61, 3.001, 21.418], [-0.316, 7.591, 21.42], [-3.086, 9.557, 21.419], [2.456, 5.621, 21.419], [1.532, 10.218, 21.416], [7.076, 6.28, 21.416], [4.304, 8.247, 21.418], [-2.623, 7.262, 22.304], [2.918, 3.326, 22.302], [0.147, 5.294, 22.303], [-0.775, 9.888, 22.3], [4.767, 5.949, 22.3], [1.995, 7.918, 22.3], [-7.238, 6.611, 22.301], [-1.695, 2.674, 22.302], [-4.467, 4.643, 22.301], [-2.16, 4.969, 23.187], [-4.933, 6.937, 23.188], [0.609, 3.002, 23.187], [-0.318, 7.591, 23.185], [-3.087, 9.556, 23.185], [2.454, 5.622, 23.184], [1.532, 10.219, 23.18], [7.074, 6.281, 23.182], [4.305, 8.247, 23.18], [-1.24, 6.28, 24.158], [-4.009, 8.247, 24.161], [1.531, 4.313, 24.157], [0.607, 8.905, 24.145], [6.149, 4.968, 24.148], [3.379, 6.935, 24.143], [-5.855, 5.627, 24.151], [-0.314, 1.692, 24.156], [-3.083, 3.658, 24.152], [-3.543, 5.952, 24.847], [1.993, 2.025, 24.851], [-0.774, 3.988, 24.849], [-1.701, 8.576, 24.844], [3.839, 4.639, 24.844], [1.068, 6.607, 24.84], [0.15, 11.205, 24.84], [5.69, 7.263, 24.838], [2.918, 9.232, 24.831]]}, "structure_relaxed_in_r2scan": {"lattice_angstrom": [[8.311, 5.901, 0.0], [-8.311, 5.901, 0.0], [-4.637, 2.514, 41.296]], "species": ["Ta", "Ta", "Ta", "Ta", "Ta", "Ta", "Ta", "Ta", "Ta", "B", "B", "B", "B", "B", "B", "B", "B", "B", "B", "B", "B", "B", "B", "B", "B", "B", "B", "Ta", "Ta", "Ta", "Ta", "Ta", "Ta", "Ta", "Ta", "Ta", "As", "As", "As", "Al", "Al", "As", "As", "In", "In", "As", "In", "As", "In", "Al", "Al", "Al", "Al", "As", "As", "As", "As", "As", "As", "As", "As", "In", "In", "In", "In", "Al", "As", "Al", "As", "Al", "As", "Al", "As", "As", "As", "As", "As", "In", "In", "In", "In", "Al", "As", "Al", "As", "Al", "As", "Al", "As", "As", "As", "As", "As", "In", "In", "In", "In", "Al", "As", "Al", "As", "Al", "As", "Al", "As", "As", "As", "As", "As", "In", "In", "In", "In", "Al", "Al", "As", "Al", "As", "As", "Al", "As", "In", "In", "In", "As", "In", "As", "As", "As", "Al", "Al", "Al", "As", "Al", "As", "As", "As", "As", "Ta", "Ta", "Ta", "Ta", "Ta", "Ta", "Ta", "Ta", "Ta", "B", "B", "B", "B", "B", "B", "B", "B", "B", "B", "B", "B", "B", "B", "B", "B", "B", "B", "Ta", "Ta", "Ta", "Ta", "Ta", "Ta", "Ta", "Ta", "Ta", "Ta", "Ta", "Ta", "Ta", "Ta", "Ta", "Ta", "Ta", "Ta", "B", "B", "B", "B", "B", "B", "B", "B", "B", "B", "B", "B", "B", "B", "B", "B", "B", "B", "Ta", "Ta", "Ta", "Ta", "Ta", "Ta", "Ta", "Ta", "Ta", "B", "B", "B", "B", "B", "B", "B", "B", "B", "B", "B", "B", "B", "B", "B", "B", "B", "B", "Ta", "Ta", "Ta", "Ta", "Ta", "Ta", "Ta", "Ta", "Ta"], "cartesian_positions_angstrom": [[-0.303, 10.322, -14.653], [5.235, 6.386, -14.656], [2.472, 8.346, -14.661], [-1.232, 3.116, -14.648], [-6.732, 7.025, -14.647], [-2.154, 7.715, -14.632], [3.408, 3.762, -14.612], [-3.988, 5.087, -14.623], [0.615, 5.73, -14.626], [-0.758, 0.795, -13.967], [-3.534, 2.801, -13.915], [0.162, 8.046, -13.918], [1.081, 3.45, -13.916], [-6.291, 4.729, -13.899], [2.94, 6.046, -13.894], [-2.606, 9.983, -13.873], [-1.695, 5.407, -13.876], [-4.438, 7.374, -13.882], [0.178, 2.099, -13.039], [3.855, 7.386, -12.994], [-0.768, 6.747, -12.977], [1.115, 9.324, -12.926], [6.594, 5.418, -12.923], [-2.587, 4.098, -12.891], [-5.381, 6.058, -12.894], [2.006, 4.758, -12.892], [-3.523, 8.673, -12.854], [-2.133, 1.803, -12.215], [0.558, 11.549, -12.175], [1.567, 7.078, -12.172], [2.441, 2.451, -12.16], [4.327, 5.077, -12.121], [-1.17, 9.062, -12.138], [-4.882, 3.781, -12.13], [-0.282, 4.412, -12.104], [-3.081, 6.364, -12.094], [0.107, 1.964, -10.888], [4.059, 7.39, -10.757], [-0.728, 6.704, -10.786], [-5.607, 6.105, -10.664], [2.025, 4.911, -10.596], [-3.764, 4.984, -9.694], [0.08, 10.506, -9.692], [1.634, 8.38, -9.61], [-2.218, 8.883, -9.459], [4.134, 4.648, -9.219], [-2.092, 2.923, -9.399], [0.204, 4.311, -9.018], [2.473, 2.584, -9.159], [-0.072, 11.685, -7.39], [-4.086, 5.853, -7.311], [4.16, 5.989, -7.2], [0.012, 5.957, -7.224], [2.082, 7.3, -7.26], [-2.073, 7.308, -7.318], [6.25, 7.254, -7.268], [-6.234, 7.014, -7.111], [-4.156, 4.554, -5.194], [0.0, 10.455, -5.194], [0.0, 4.554, -5.194], [4.156, 4.554, -5.194], [2.078, 8.852, -5.194], [-2.078, 8.852, -5.194], [-2.078, 2.951, -5.194], [2.078, 2.951, -5.194], [-4.156, 5.901, -3.117], [2.078, 7.249, -3.117], [8.311, 5.901, -3.117], [-2.078, 7.249, -3.117], [0.0, 5.901, -3.117], [6.233, 7.249, -3.117], [4.156, 5.901, -3.117], [-6.233, 7.249, -3.117], [-4.156, 4.554, -1.039], [0.0, 10.455, -1.039], [0.0, 4.554, -1.039], [4.156, 4.554, -1.039], [2.078, 8.852, -1.039], [-2.078, 8.852, -1.039], [-2.078, 2.951, -1.039], [2.078, 2.951, -1.039], [-4.156, 5.901, 1.039], [2.078, 7.249, 1.039], [8.311, 5.901, 1.039], [-2.078, 7.249, 1.039], [0.0, 5.901, 1.039], [6.233, 7.249, 1.039], [4.156, 5.901, 1.039], [-6.233, 7.249, 1.039], [-4.156, 4.554, 3.117], [0.0, 10.455, 3.117], [0.0, 4.554, 3.117], [4.156, 4.554, 3.117], [2.078, 8.852, 3.117], [-2.078, 8.852, 3.117], [-2.078, 2.951, 3.117], [2.078, 2.951, 3.117], [-4.156, 5.901, 5.194], [2.078, 7.249, 5.194], [8.311, 5.901, 5.194], [-2.078, 7.249, 5.194], [0.0, 5.901, 5.194], [6.233, 7.249, 5.194], [4.156, 5.901, 5.194], [-6.233, 7.249, 5.194], [4.151, 4.534, 7.257], [0.029, 4.545, 7.257], [-4.176, 4.548, 7.271], [-0.003, 10.496, 7.323], [2.054, 8.882, 7.232], [-2.057, 2.986, 7.244], [-2.071, 8.869, 7.258], [2.075, 2.894, 7.33], [4.24, 5.977, 9.253], [0.008, 5.934, 9.294], [2.103, 7.206, 9.236], [-4.241, 5.858, 9.372], [-2.15, 7.138, 9.243], [6.3, 7.323, 9.346], [-0.03, 11.772, 9.48], [-6.254, 7.284, 9.526], [2.022, 8.714, 11.323], [-1.998, 3.117, 11.332], [2.253, 3.305, 11.37], [4.393, 4.862, 11.384], [-2.275, 8.665, 11.314], [-0.128, 10.194, 11.43], [-4.247, 4.478, 11.433], [0.064, 4.766, 11.44], [4.861, 5.745, 13.782], [-0.806, 10.112, 13.846], [0.143, 5.308, 13.866], [-2.51, 7.372, 13.781], [-4.455, 4.738, 13.884], [1.998, 7.878, 13.881], [-1.741, 2.654, 13.95], [-7.238, 6.434, 13.923], [2.83, 3.31, 14.024], [-0.31, 7.607, 15.424], [-4.883, 6.972, 15.449], [4.282, 8.225, 15.438], [2.45, 5.632, 15.447], [0.566, 2.988, 15.469], [-2.152, 4.992, 15.468], [-3.094, 9.491, 15.461], [1.562, 10.163, 15.479], [7.04, 6.343, 15.477], [0.151, 5.3, 16.209], [-4.466, 4.629, 16.211], [4.76, 5.936, 16.195], [-0.782, 9.897, 16.21], [-7.228, 6.594, 16.239], [-2.608, 7.248, 16.304], [2.909, 3.348, 16.317], [-1.732, 2.693, 16.319], [1.99, 7.905, 16.301], [1.062, 6.604, 17.205], [1.993, 2.01, 17.209], [-0.779, 3.991, 17.218], [-3.544, 5.954, 17.225], [0.144, 11.196, 17.203], [3.839, 4.639, 17.218], [2.927, 9.217, 17.219], [-1.692, 8.57, 17.211], [5.67, 7.268, 17.227], [-5.842, 5.618, 17.934], [1.519, 4.317, 17.951], [6.144, 4.965, 17.93], [-3.102, 3.668, 17.95], [-1.225, 6.27, 17.954], [-0.313, 1.692, 17.949], [-4.01, 8.24, 17.96], [3.382, 6.916, 17.947], [0.601, 8.911, 17.944], [-0.779, 3.983, 19.761], [-3.548, 5.95, 19.763], [1.991, 2.019, 19.759], [1.071, 6.605, 19.759], [-1.702, 8.571, 19.759], [3.842, 4.64, 19.756], [2.912, 9.229, 19.756], [0.145, 11.197, 19.748], [5.687, 7.264, 19.756], [-3.088, 3.655, 20.456], [-5.859, 5.624, 20.452], [-0.316, 1.688, 20.454], [-1.24, 6.278, 20.459], [-4.008, 8.244, 20.459], [1.531, 4.314, 20.458], [0.608, 8.902, 20.454], [6.149, 4.966, 20.453], [3.378, 6.936, 20.452], [-2.163, 4.967, 21.421], [-4.934, 6.934, 21.418], [0.605, 3.002, 21.419], [-0.317, 7.59, 21.417], [-3.087, 9.555, 21.417], [2.456, 5.622, 21.417], [1.528, 10.216, 21.413], [7.073, 6.279, 21.413], [4.302, 8.244, 21.414], [-2.623, 7.262, 22.307], [2.916, 3.326, 22.303], [0.145, 5.296, 22.303], [-0.779, 9.885, 22.299], [4.766, 5.948, 22.298], [1.99, 7.918, 22.303], [-7.245, 6.606, 22.303], [-1.698, 2.67, 22.304], [-4.471, 4.639, 22.303], [-2.161, 4.967, 23.196], [-4.933, 6.934, 23.196], [0.607, 3.001, 23.196], [-0.316, 7.591, 23.193], [-3.09, 9.555, 23.192], [2.454, 5.623, 23.192], [1.528, 10.216, 23.187], [7.073, 6.278, 23.189], [4.302, 8.244, 23.19], [-1.237, 6.276, 24.164], [-4.011, 8.245, 24.163], [1.532, 4.312, 24.16], [0.605, 8.904, 24.149], [6.146, 4.965, 24.15], [3.377, 6.933, 24.15], [-5.859, 5.625, 24.157], [-0.316, 1.691, 24.158], [-3.085, 3.656, 24.156], [-3.545, 5.948, 24.85], [1.99, 2.025, 24.853], [-0.775, 3.982, 24.857], [-1.704, 8.573, 24.848], [3.836, 4.638, 24.847], [1.071, 6.608, 24.85], [0.144, 11.202, 24.846], [5.687, 7.256, 24.847], [2.919, 9.231, 24.836]]}}], "notes_on_the_results": {"notes": ["the search could add or remove atoms at the chemical potentials given, as if from a reservoir, and the interface energy includes what that gained; had the two crystals been their only source, with pure elements left over or the alloy's proportions shifted, the same cells would give 2.84 J/m², or less if those elements reacted in turn"]}, "run_times": ["structure search with the learned potential PET-MAD, 3 runs (188 to 237 atoms): 729 to 788 s each on 16 vCPUs (AMD EPYC, Intel Xeon).", "r²SCAN relaxation in our DFT code (237 atoms): 231 s on 60 vCPUs (AMD EPYC).", "r²SCAN single point in our DFT code (237 atoms): 788 s on 60 vCPUs (AMD EPYC)."]}